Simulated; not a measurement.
{"formula": "HfZr3Bi4", "space_group": "Pmmn", "property": "Bader charges", "method": {"name": "r²SCAN+rVV10, with Bader's analysis of the density", "program": "our DFT code", "known_error": "In our tests on over 100 crystals, our DFT code's and VASP's mean charges of an element differed by 0.01 e in the median, and by about 0.3 e at most, in perchlorates, where our DFT code's match a calculation with all the electrons."}, "notes": ["A Bader charge is not an oxidation state: in a salt it's usually smaller, and in an alloy it also counts how the atoms share the space.", "Our own script averages the atoms' charges, and gives any maximum of the density on a bond between two like atoms of a non-metal or metalloid to those atoms.", "Electrons between the atoms, as in an electride, count as an atom's unless the density has a maximum there.", "The values leave out spin–orbit coupling."], "structure": {"origin_choice": 2, "cell": {"a": 5.606, "b": 11.211, "c": 6.434}, "sites": [["Hf", "2a", 0.25, 0.25, 0.1479], ["Zr", "2b", 0.25, 0.75, 0.1534], ["Zr", "4e", 0.25, 0.5002, 0.8478], ["Bi", "2a", 0.25, 0.25, 0.6796], ["Bi", "2b", 0.25, 0.75, 0.6811], ["Bi", "4e", 0.25, 0.0013, 0.3196]], "relaxed_in": "r²SCAN+rVV10", "starting_structure": "a calculated one from the Alexandria database"}, "values": {"mean_charges_e": {"Hf": 1.11, "Zr": 1.17, "Bi": -1.16}, "mean_basin_volumes_Å3": {"Hf": 18.7, "Zr": 17.9, "Bi": 32.4}}, "ground_state": {"method": "r²SCAN+rVV10", "program": "our DFT code", "energy_above_hull_meV_per_atom": 60, "magnetic_order": "none"}, "run_times": {"this_property": ["Our DFT code, r²SCAN+rVV10 single point with Bader charges (16 atoms, 252 k-points): 21 s on 16 vCPUs (AMD EPYC)."]}}